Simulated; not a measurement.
{"formula": "Ba2CrO4", "space_group": "P2_1/c", "property": "refractive index and optical absorption", "method": {"name": "r²SCAN+U by independent particles, moved to HSE06's gap, without excitons, local fields, phonons or spin–orbit coupling", "program": "dft", "known_error": "We have no test on magnets, and in our tests on 54 other crystals with direct gaps over 1.2 eV, it missed the refractive index measured below the gap by 3% on average."}, "notes": ["In a magnet one shift for all transitions is crude, and those within an ion's own shell, which colour many such crystals, are missing.", "The onsets share the error of HSE06's gap. In our tests on 44 magnetic insulators of 3d metals, HSE06 missed the measured gap, mostly an edge of absorption, by 0.7 eV on average, and was usually too wide.", "The remaining notes are on the crystal's structure and ground state.", "In our tests on oxides, the gap in r²SCAN with a U missed measured ones by 0.5 eV on average, and was about as often too wide as too narrow.", "r²SCAN+U can choose the wrong magnetic order, or give one to a crystal that really has none.", "With a U, an order of the d orbitals can distort a crystal far more than it really does."], "caution": "The crystal's structure or ground state is in some doubt; see the notes after the results.", "structure": {"cell": {"a": 5.972, "b": 7.636, "c": 11.801, "beta": 117.61}, "sites": [["Ba", "4e", 0.0358, 0.0023, 0.3035], ["Ba", "4e", 0.3156, 0.1533, 0.0742], ["Cr", "4e", 0.3367, 0.7184, 0.0803], ["O", "4e", 0.1477, 0.678, 0.6404], ["O", "4e", 0.2198, 0.6847, 0.4246], ["O", "4e", 0.2992, 0.0089, 0.5758], ["O", "4e", 0.3451, 0.217, 0.8346]], "relaxed_in": "r²SCAN+U (U = 1 eV on Cr)", "starting_structure": "a measured one from the Crystallography Open Database"}, "values": {"refractive_index_at_long_wavelengths": 1.94, "electronic_permittivity": 3.76, "refractive_index_at_589_nm": 1.99, "refractive_index_at_589_nm_by_polarisation": {"at 9° from c": 1.94, "nearly perpendicular to the bc plane": 1.99, "along b": 2.02}, "birefringence_at_long_wavelengths": 0.074, "birefringence_at_589_nm": 0.083, "abbe_number": 26, "onset_of_direct_absorption_at_1_per_μm_eV": 3.53, "onset_above_band_gap_eV": 0.22, "onset_of_direct_absorption_at_10_per_μm_eV": 3.74, "direct_absorption_at_589_nm_per_μm": 0, "efficiency_of_an_ideal_solar_cell_0.5_μm_thick_by_direct_absorption_percent": 1.3}, "ground_state": {"method": "r²SCAN+U", "program": "dft", "energy_above_hull_meV_per_atom": 0, "magnetic_order": "ferrimagnetic", "kind_of_order_is_decided_in_this_method": false}, "notes_on_the_results": {"notes": ["Every transition is moved up by 1.43 eV, which makes the least direct gap 3.31 eV, as in HSE06. That is also its band gap.", "The transition across r²SCAN+U's least direct gap, at Γ, is weak: its Kane energy 2|p|²/m is 0.04 eV, as a mean over polarisations. No transition at that point up to 3.0 eV higher has a mean Kane energy of 1 eV.", "Some polarisation reaches 1 per μm at 3.42 eV, and at 3.63 eV all of them do, a spread of 0.21 eV. The first polarisation lies at 19° from a and the last at 41° from b, 90° apart.", "Up to 10 eV, the mean ε₂, smoothed, has peaks of 1.2 at 3.8 eV, 0.26 at 4.9 eV, 5.0 at 7.2 eV and 5.9 at 8.3 eV.", "The remaining notes are on the crystal's structure and ground state.", "The crystal's relaxation began in space group Pna2_1 with 28 atoms in the primitive cell, and didn't keep that symmetry.", "The magnetic order is undecided, since the lowest states are too close to rank with confidence."]}, "run_times": {"this_property": ["HSE06 single point with band energies (28 atoms, 18 k-points, bands at 4 k-points, spin-polarised): 1.9 min on 16 vCPUs (AMD EPYC).", "r²SCAN+U single point with independent-particle optics, 2 runs (28 atoms, 90 k-points, spin-polarised): 3.2 min (1 k-point for the optics, 103 empty bands) and 41 min (156 empty bands) on 16 vCPUs (AMD EPYC).", "Together these used 12 vCPU-hours."]}}